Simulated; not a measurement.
{"film": "amorphous In₂O₃", "defect": "an oxygen vacancy", "method": "Plane-wave PAW DFT in VASP 6.6.1, with the potentials In_d, Ga_d_GW, Zn, O and H, at 450 eV, in a periodic amorphous cell of about 72 metal atoms, made self-consistent at the one k-point (¼, ¼, ¼). Each run begins with a rough one in PBEsol, which in a charged cell gives a BRMIX warning, as it starts from neutral atoms. Every run is a single point at a structure that r²SCAN relaxed in our DFT code, in a cell that a learned potential had quenched. A defect's structure is a minimum from a search about one site. It needn't be the lowest there, nor its charge the stable one. The cell has one defect for about 100 O, and a uniform background cancels any charge. Its O are matched to the perfect film's by the least movement, which also names any vacant site, and a distance from the defect is from the nearest of that site and its H. r²SCAN and LAK are meta-GGAs, and HSE06 is a screened hybrid. A quadrupole coupling, as NMR sees it, is C_Q = eQV_zz/h, where V_zz is the largest principal value in size of the electric field gradient at the nucleus, with the atoms at rest and no spin. η is that tensor's asymmetry, from 0 to 1, and near 1 the sign of C_Q means little. Q is 2.85783 for ²H, −25.58 for ¹⁷O, 772 for ¹¹⁵In, 107 for ⁷¹Ga and 122 for ⁶⁷Zn, in mb (Pyykkö, Mol. Phys. 116, 1328, 2018), the last good to 8%. The cores are frozen, so their polarisation is left out. The atoms described are any H, any hydroxyl's O, the nearest metal to any H on metal and, where electrons are trapped, the nearby metal or pair of metals whose spheres gain most s electrons in r²SCAN. Beside an H, those must also match the metals that hold the electrons in our DFT code. If that leaves no O or no metal, the most changed one is added, which is that within 4 Å whose 1s level the defect moves most, up or down. In, Ga and Zn count as bonded to O within 2.65, 2.35 and 2.5 Å, and to H within 2.45, 2.2 and 2.25, and H to O within 1.3.", "film's_making": "The film is modelled by 7 cubic, periodic and stoichiometric cells of 180 atoms, with no surface and no hydrogen of their own. A learned potential cooled each from a melt, at 30 K/ps from 1,900 to 700 K, at no pressure. Most compositions were cooled more slowly, but those like this one then tend to crystallise. 5 more of this film's cells were dropped for beginning to crystallise. r²SCAN relaxed the cells to zero pressure, though a cube keeps a shear stress of about 1 GPa, and aged them: it put a vacancy (neutral, and +2) or a proton at each O, or a hydride beside each metal atom, relaxed, undid that and relaxed again, and kept any form that was over 0.04 eV lower with no O–O or metal–metal bond. A wider search can still find lower ones. A sputtered or ALD film isn't made so, and its structure may differ.", "known_errors": "Against PySCF's r²SCAN with all electrons in 11 small molecules, the gradients at In, Ga and Zn were on average 10 to 12% too small with the usual potentials, and 2 to 4% with semicore ones, which free the next s and p shells. With either they were about 4% too small at O, and 3% too large at H. In four cells of amorphous InGaZnO₄, semicore potentials raised In's by 10%, Ga's by 9% and Zn's by 4%. No value here is corrected for that. In five defects' cells with the usual potentials, a cutoff of 600 eV or four k-points moved an element's in r²SCAN by under 1% on average. No larger cell was tried, and no second code has repeated a film.", "lab_check": "Against seven measured couplings of Zn, Ga and O in crystalline oxides and hydroxides, r²SCAN's median miss was 20%, which misses our bar of 15%, LAK's 20% and HSE06's 18%. r²SCAN's were 20 to 26% too small at three Ga, 43% at the one Zn, and up to 17% too large at three O. With semicore potentials, which we tried afterwards, its median miss was 18%. We found none at In or H, or in a film.", "series": "Quadrupole couplings: oxygen vacancies in amorphous In₂O₃", "cell": {"name": "cell 7, site 129", "atoms_with_no_defect": "In72 O108", "side_Å": 13.59, "film's_density_g/cm³": 6.77}, "charge": "0", "metals_about_the_vacant_site_in_the_perfect_film": "In4", "atoms_within_4_Å_of_the_defect_or_described_below,_by_their_numbers_in_this_cell,_xyz_in_Å": "the vacant site: 0.00 0.00 0.00; In 11: -1.33 -0.30 1.33; In 55: -0.99 -0.56 -1.67; In 31: 1.72 1.41 -0.86; In 13: 1.25 -2.10 0.19; O 116: 0.54 0.64 -2.37; O 145: 0.26 -1.82 1.97; O 76: 2.63 -0.63 -0.45; O 169: 2.09 1.45 1.21; O 139: 0.16 -2.37 -1.54; O 150: -1.12 1.56 2.36; O 75: 0.48 3.19 -0.68; O 161: -2.40 1.23 -1.94; O 175: -2.91 -1.44 -1.32; In 24: -1.50 3.02 -1.27; In 2: 0.93 2.16 2.73; O 144: -3.40 0.47 1.17; In 60: 3.74 0.08 1.27", "about_this_form": ["In r²SCAN this form's highest filled level lies over the conduction edge or within 0.3 eV of it, so in a larger cell the band may take its electrons."], "nuclei": [{"nucleus": "¹⁷O of atom 116", "is": "the most changed O within 4 Å", "neighbours_(and_how_many_O_each_metal_has)": "In at 2.06 Å (5 O), In at 2.07 Å (5 O), In at 2.07 Å (6 O)", "from_the_defect_Å": 2.51, "in_the_perfect_film": "In at 2.01 Å (6 O), In at 2.05 Å (6 O), In at 2.11 Å (6 O)", "moved_from_there_Å": 0.21, "in_the_perfect_film_in_r²SCAN": {"C_Q_MHz": 5.12, "η": 0.34}, "C_Q_MHz": {"r²SCAN": 5.7, "LAK": 5.17, "HSE06": 5.97}, "η": {"r²SCAN": 0.4, "LAK": 0.43, "HSE06": 0.39}}, {"nucleus": "¹¹⁵In of atom 11", "is": "a metal with a share of the trapped electrons", "neighbours": "O at 2.14, 2.22, 2.22 and 2.29 Å; nearest metal In at 3.04 Å", "from_the_defect_Å": 1.91, "in_the_perfect_film": "O at 2.09, 2.13, 2.19, 2.20, 2.28 and 2.37 Å; nearest metal In at 3.26 Å", "moved_from_there_Å": 0.22, "s_electrons_gained_in_r²SCAN": 0.16, "in_the_perfect_film_in_r²SCAN": {"C_Q_MHz": -224, "η": 0.5}, "C_Q_MHz": {"r²SCAN": -252, "LAK": -270, "HSE06": -274}, "η": {"r²SCAN": 0.64, "LAK": 0.59, "HSE06": 0.61}}, {"nucleus": "¹¹⁵In of atom 55", "is": "a metal with a share of the trapped electrons", "neighbours": "O at 2.06, 2.14, 2.15, 2.24 and 2.28 Å; nearest metal In at 3.04 Å", "from_the_defect_Å": 2.02, "in_the_perfect_film": "O at 2.05, 2.14, 2.15, 2.19, 2.23 and 2.25 Å; nearest metal In at 3.18 Å", "moved_from_there_Å": 0.21, "s_electrons_gained_in_r²SCAN": 0.04, "in_the_perfect_film_in_r²SCAN": {"C_Q_MHz": 146, "η": 0.81}, "C_Q_MHz": {"r²SCAN": -177, "LAK": -170, "HSE06": -181}, "η": {"r²SCAN": 0.55, "LAK": 0.42, "HSE06": 0.51}}], "other_atoms_within_4_Å": {"columns": "the atom (and its neighbours), its distance from the defect in Å, C_Q in MHz in the perfect film in r²SCAN, the same here in r²SCAN, LAK and HSE06, and η here in r²SCAN", "rows": ["In 31 (5 O, was 6 O) 2.38 92 134 134 144 0.81", "In 13 (5 O) 2.45 -151 180 179 188 0.80", "O 145 (In4) 2.70 -1.72 -2.08 -1.94 -2.20 0.80", "O 76 (In4) 2.74 -1.37 -1.85 -1.75 -1.84 0.90", "O 169 (In3) 2.82 4.35 4.78 4.34 5.13 0.57", "O 139 (In3) 2.83 5.11 5.38 4.85 5.70 0.73", "O 150 (In4) 3.04 1.10 1.65 1.48 1.67 0.80", "O 75 (In3) 3.30 5.55 5.84 5.37 6.14 0.30", "O 161 (In4) 3.32 1.55 1.35 1.27 1.51 0.66", "O 175 (In4) 3.50 -1.87 -2.85 -2.72 -3.05 0.66", "In 24 (4 O) 3.60 259 264 259 276 0.80", "In 2 (5 O) 3.61 275 205 203 216 0.48", "O 144 (In4) 3.63 1.34 1.35 1.34 1.46 0.29", "In 60 (6 O) 3.95 -118 -100 -98 -104 0.75"]}, "run_times": ["r²SCAN ground state, with core levels and field gradients, in VASP, 2 runs (179 to 180 atoms): 506 to 774 s each on 16 vCPUs (AMD EPYC, Intel Xeon).", "LAK ground state, with core levels and field gradients, in VASP (179 atoms): 838 s on 16 vCPUs (Intel Xeon).", "HSE06 ground state, with core levels and field gradients, in VASP (179 atoms): 3,441 s on 16 vCPUs (AMD EPYC)."]}